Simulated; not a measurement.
{"formula": "(H3O)2H2P2O6", "space_group": "Pccn", "property": "refractive index and optical absorption", "method": {"name": "r²SCAN+rVV10 by independent particles, moved to HSE06's gap, without excitons, local fields, phonons or spin–orbit coupling", "program": "dft", "known_error": "In our tests on three crystals of molecules or rare-gas atoms the refractive index was 6 to 9% too high, partly because their relaxed cells are denser than the measured ones."}, "notes": ["The onsets rest on HSE06's gap, which is too narrow in such crystals, and leave out excitons, which lower a real edge and so take back much of that error, or reverse it. In our two tests, that gap lay 0.3 and 0.4 eV above the measured edge of absorption.", "Coordinates of k are in the reciprocal axes of the conventional cell.", "The remaining notes are on the crystal's structure and ground state.", "In a crystal of molecules, the gap in r²SCAN+rVV10 was typically 35 to 45% narrower than by G₀W₀ in our tests."], "values": {"refractive_index_at_long_wavelengths": 1.55, "electronic_permittivity": 2.4, "refractive_index_at_589_nm": 1.56, "refractive_index_at_589_nm_by_polarisation": {"along a": 1.56, "along b": 1.57, "along c": 1.56}, "birefringence_at_long_wavelengths": 0.019, "birefringence_at_589_nm": 0.018, "abbe_number": 68, "onset_of_direct_absorption_at_1_per_μm_eV": 7.85, "onset_above_band_gap_eV": 0.4, "onset_of_direct_absorption_at_10_per_μm_eV": 7.9, "direct_absorption_at_589_nm_per_μm": 0, "efficiency_of_an_ideal_solar_cell_0.5_μm_thick_by_direct_absorption_percent": 0.0}, "structure": {"cell": {"a": 6.407, "b": 11.337, "c": 9.377}, "sites": [["H", "8e", 0.0058, 0.2229, 0.0748], ["H", "8e", 0.1297, 0.0975, 0.4203], ["H", "8e", 0.147, 0.0523, 0.8562], ["H", "8e", 0.146, 0.531, 0.8362], ["P", "8e", 0.0808, 0.7387, 0.7046], ["O", "8e", -0.0042, 0.7095, 0.0671], ["O", "8e", -0.0045, 0.6825, 0.3288], ["O", "8e", 0.036, 0.6085, 0.7264], ["O", "8e", 0.2207, 0.0239, 0.4061]], "relaxed_in": "r²SCAN+rVV10", "starting_structure": "a measured one from the Crystallography Open Database"}, "ground_state": {"method": "r²SCAN+rVV10", "program": "dft", "energy_above_hull_meV_per_atom": 39, "magnetic_order": "none"}, "notes_on_the_results": {"notes": ["Every transition is moved up by 1.11 eV, which makes the least direct gap 7.69 eV, as in HSE06. The band gap in HSE06 is 7.45 eV, and without phonons nothing is absorbed between the two.", "The transition across r²SCAN+rVV10's least direct gap, at a point near k = (0.27, 0, 0), is weak: its Kane energy 2|p|²/m is 0.03 eV, as a mean over polarisations (0.00 along a, 0.10 along b and 0.00 along c). That is summed over the 2 transitions within about 0.03 eV of the lowest. The first transition at that point whose mean Kane energy is 1 eV or more lies 0.23 eV higher.", "Some polarisation reaches 1 per μm at 7.84 eV, and at 7.94 eV all of them do, a spread of 0.10 eV. By axis, it is first reached at 7.86 eV along a, 7.94 eV along b and 7.84 eV along c.", "Up to 15 eV, the mean ε₂, smoothed by 0.1 eV, has peaks of 2.7 at 9.4 eV, 1.8 at 10.3 eV and 2.5 at 12.4 eV.", "The remaining notes are on the crystal's structure and ground state.", "Its volume ends 6% smaller than in the measured structure from which it began. The calculation leaves out thermal and zero-point expansion."]}, "run_times": {"this_property": ["HSE06 single point with band energies (72 atoms, 12 k-points, bands at 7 k-points): 67 s on 32 vCPUs (Intel Xeon).", "r²SCAN+rVV10 single point with independent-particle optics (72 atoms, 45 k-points, 321 bands, k·p interpolation between the k-points): 49 s on 16 vCPUs (AMD EPYC).", "r²SCAN+rVV10 single point with independent-particle optics (72 atoms, 45 k-points, 1 k-point for the optics, 132 empty bands): 30 s on 16 vCPUs (AMD EPYC).", "Together these used 57 vCPU-minutes."]}}